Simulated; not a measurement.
{"formula": "Li3In2(PO4)3", "space_group": "P2_1/c", "property": "orbital make-up of the electronic states", "method": {"name": "r²SCAN, with Löwdin's projections of the states", "program": "our DFT code", "known_error": "In our tests on 61 crystals, our DFT code and VASP agreed within 0.05 eV on a centre and 1 point on a share nine times in ten, but another choice of orbitals often changes a share by 10 to 60% of itself, and typically moves a centre by 0.1 eV, or by 0.3 for an early metal's d and 0.7 for a metal's p."}, "notes": ["Our DFT code projects the states on free atoms' orbitals, made orthogonal by Löwdin's method, and our own script averages over energy, so counts and shares are approximate.", "A shell's centre is the mean energy of the middle 80% of its filled states, over all its element's atoms, and its marks are the means around their 10% and 90% points. Its count includes its share of the bonds, so a formally empty shell has one too.", "What a shell has below the lowest energy that is counted, as in the 2s bands of N, O and F, is left out, so its count can be short.", "Energies are from the valence-band top, and states are counted down to −12 eV, or −17 for In 5s. A shell may have gaps between its marks, so its centre is a mean and needn't be a level. Weight in a distant band can pull a mark far out, and the centre too.", "The shares of the highest filled and the lowest empty state are means over any states that are degenerate with them. Those within 0.3 eV can differ, since a flatter band nearby can outweigh that state.", "These states are calculated without spin–orbit coupling, which would split In 5p.", "The remaining notes are on the crystal's structure and ground state.", "The gap in r²SCAN is typically 20 to 30% too narrow, by our tests."], "caution": "Some of these results are doubtful; see the notes after them.", "values": {"filled_shells": {"In 5s": {"electrons_per_atom": 0.5, "centre_eV": -6.21, "lower_mark_eV": -8.4, "upper_mark_eV": -2.4}, "In 5p": {"electrons_per_atom": 0.8, "centre_eV": -4.61, "lower_mark_eV": -7.4, "upper_mark_eV": -1.9}, "P 3p": {"electrons_per_atom": 1.0, "centre_eV": -4.83, "lower_mark_eV": -6.1, "upper_mark_eV": -2.6}, "O 2p": {"electrons_per_atom": 5.0, "centre_eV": -2.57, "lower_mark_eV": -6.1, "upper_mark_eV": -0.5}}, "shares_within_0.3_eV_of_the_valence_band_top_percent": {"O 2p": 98, "the rest": 2}, "shares_within_0.3_eV_of_the_conduction_band_bottom_percent": {"In 5s": 35, "O 2p": 11, "In 5p": 2, "the rest": 52}, "shares_of_the_highest_filled_state_percent": {"O 2p": 98, "the rest": 1}, "shares_of_the_lowest_empty_state_percent": {"In 5s": 34, "O 2p": 8, "In 5p": 1, "the rest": 56}}, "structure": {"cell": {"a": 8.57, "b": 8.913, "c": 14.941, "beta": 124.9}, "sites": [["Li", "4e", 0.0016, 0.2172, 0.18], ["Li", "4e", 0.2846, 0.0112, 0.8489], ["Li", "4e", 0.3989, 0.0846, 0.3152], ["In", "4e", 0.1371, 0.037, 0.3966], ["In", "4e", 0.3392, 0.0308, 0.1021], ["P", "4e", 0.0369, 0.609, 0.6537], ["P", "4e", 0.268, 0.1218, 0.6579], ["P", "4e", 0.4455, 0.7475, 0.4911], ["O", "4e", 0.0183, 0.7373, 0.194], ["O", "4e", 0.1342, 0.0047, 0.2499], ["O", "4e", 0.1364, 0.0773, 0.6952], ["O", "4e", 0.1437, 0.6163, 0.6005], ["O", "4e", 0.1611, 0.1012, 0.5358], ["O", "4e", 0.1668, 0.045, 0.9273], ["O", "4e", 0.2434, 0.6889, 0.9393], ["O", "4e", 0.3014, 0.208, 0.1835], ["O", "4e", 0.4062, 0.1281, 0.448], ["O", "4e", 0.4511, 0.0292, 0.7213], ["O", "4e", 0.4517, 0.6705, 0.4013], ["O", "4e", 0.4915, 0.6356, 0.582]], "relaxed_in": "r²SCAN", "starting_structure": "a calculated one from the Materials Project"}, "ground_state": {"method": "r²SCAN", "program": "our DFT code", "energy_above_hull_meV_per_atom": 7, "magnetic_order": "none"}, "notes_on_the_results": {"notes": ["The rest of the states lies in shells that aren't named, such as most elements' outer s, or in no orbital, as between the atoms. At the conduction-band bottom it is so large that the named shells are a poor description. Most metals' empty p shells aren't projected on, so their neighbours' counts and shares take in part of that weight."]}, "run_times": {"this_property": ["Our DFT code, r²SCAN single point with density of states (80 atoms, 3×3×3 k-mesh, 245-point k-mesh for the density of states): 9.0 min on 16 vCPUs (Intel Xeon)."]}}